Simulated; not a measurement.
{"formula": "AgZr4Se8", "space_group": "R-3m", "property": "Bader charges", "method": {"name": "r²SCAN+rVV10, with Bader's analysis of the density", "program": "our DFT code", "known_error": "In our tests on over 100 crystals, our DFT code's and VASP's mean charges of an element differed by 0.01 e in the median, and by about 0.3 e at most, in perchlorates, where our DFT code's match a calculation with all the electrons."}, "notes": ["A Bader charge is not an oxidation state: in a salt it's usually smaller, and in an alloy it also counts how the atoms share the space.", "Our own script averages the atoms' charges, and gives any maximum of the density on a bond between two like atoms of a non-metal or metalloid to those atoms.", "Electrons between the atoms, as in an electride, count as an atom's unless the density has a maximum there."], "structure": {"cell": {"a": 7.566, "c": 19.961}, "sites": [["Ag", "3a", 0, 0, 0], ["Zr", "3b", 0, 0, 0.5], ["Zr", "9d", 0.5, 0, 0.5], ["Se", "6c", 0, 0, 0.2461], ["Se", "18h", 0.1649, 0.8351, 0.5799]], "relaxed_in": "r²SCAN+rVV10", "starting_structure": "a calculated one from the Alexandria database"}, "values": {"mean_charges_e": {"Ag": 0.47, "Zr": 1.98, "Se": -1.05}, "mean_basin_volumes_Å3": {"Ag": 18.8, "Zr": 13.5, "Se": 32.1}}, "ground_state": {"method": "r²SCAN+rVV10", "program": "our DFT code", "energy_above_hull_meV_per_atom": 65, "magnetic_order": "none"}, "notes_on_the_results": {"notes": ["The remaining notes are on the crystal's structure and ground state.", "The ground state's Fermi level lies about 0.4 eV above a gap of about 0.4 eV, with 1 electron between them for every 13 atoms."]}, "run_times": {"this_property": ["Our DFT code, r²SCAN+rVV10 single point with Bader charges (13 atoms, 320 k-points): 21 s on 16 vCPUs (Intel Xeon)."]}}